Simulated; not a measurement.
{"formula": "ThV2O6", "space_group": "C2/m", "property": "relaxed structure and formation energy", "method": {"name": "r²SCAN+U (U = 1 eV on V)", "program": "our DFT code", "known_error": "On oxides and halides with a U in our tests, it missed measured formation enthalpies by 0.03 eV per atom and volumes by 1% on average. Its competing phases and elements may have used any of our builds. Put on one zero, their energies agreed within 0.13 meV per atom in nine of ten, but about one magnetic run in fifty ended in another state."}, "notes": ["A learned potential took the relaxation's first steps, and DFT finished it. No distortion of lower symmetry was looked for, except any that an order of spins or orbitals brings, so the crystal may be unstable against one.", "The values with spin–orbit coupling rest on a further run, with no atom moved and the spins started along c. All the others leave it out. In our tests on ThN and ThTe, the coupling raised the formation energy by 0.01 eV per atom in our DFT code, but by 0.06 and 0.03 in VASP.", "The hull is built from a list of measured and predicted phases of these elements, in the same method. Most of those were relaxed by a learned potential and then loosely by DFT, which in a few left the potential's cell as it was.", "The energies of the metals with a U, and of O₂, F₂ and Cl₂, each have a shift that is fitted to measured formation enthalpies.", "A label such as O1 counts that element's sites, in the structure's order.", "The formation energy is relative to fcc Th, V's fitted energy and O₂'s fitted energy.", "Thorium has no stable isotope, so this crystal is radioactive.", "In our tests on six oxides and oxyhalides of Ti or V with one d electron, the gap in r²SCAN with a U was 0.1 to 0.7 eV too narrow in three, but about 0.8 too wide in the three whose measured gaps are only 0.1 to 0.2 eV.", "r²SCAN+U can choose the wrong magnetic order, or give one to a crystal that really has none.", "A U can give moments to a compound with one d electron that really has none, as it does the metal SrVO₃, and VO₂, whose ions really pair.", "With a U, an order of the d orbitals can distort a crystal far more than it really does."], "caution": "Some of these results are doubtful; see the notes after them.", "values": {"formation_energy_eV_per_atom": -3.049, "energy_above_hull_meV_per_atom": 26, "band_gap_eV": 1.18, "gap_is_direct": false, "least_direct_gap_eV": 1.22, "density_g_per_cm3": 6.47, "volume_Å3_per_atom": 12.26, "magnetic_order": "ferromagnetic", "kind_of_order_is_decided_in_this_method": false, "net_moment_μB_per_formula_unit": 2.0, "formation_energy_with_spin_orbit_eV_per_atom": -3.05, "band_gap_with_spin_orbit_eV": 1.17, "dimensions_of_bonding": 3, "is_polar": false, "nearest_neighbours_Å": {"V–O": 1.85, "Th–O": 2.34}, "neighbours": {"Th": "6 O at 2.34 Å [ThO₆ octahedron, angles 86 to 94°]", "V": "6 O (2 at 1.85, 2 at 1.93 and 2 at 2.01 Å) [VO₆ octahedron, angles 81 to 96°]", "O1": "2 V at 1.93 Å (97° apart) and 1 Th at 2.34 Å", "O2": "2 V at 1.85 and 2.01 Å (99° apart) and 1 Th at 2.34 Å"}, "shortest_distances_of_other_pairs_Å": {"V–V": 2.89, "Th–V": 3.74}, "lowest_mixture_of_other_formulas": [{"formula": "VO2", "space_group": "P2_1/c", "share_of_atoms": 0.667, "formation_energy_eV_per_atom": -2.465, "structure_is_from": "our own calculations"}, {"formula": "ThO2", "space_group": "Fm-3m", "share_of_atoms": 0.333, "formation_energy_eV_per_atom": -4.293, "structure_is_from": "the Materials Project"}], "energy_above_that_mixture_meV_per_atom": 26}, "structure": {"cell": {"a": 4.934, "b": 8.974, "c": 4.987, "beta": 91.82}, "sites": [["Th", "2a", 0, 0, 0], ["V", "4h", 0, 0.339, 0.5], ["O", "4i", 0.3687, 0, 0.7174], ["O", "8j", 0.1887, 0.1818, 0.2865]], "relaxed_in": "r²SCAN+U (U = 1 eV on V)", "before_relaxation": {"source": "a guess, made by putting other elements into another crystal's structure, and relaxing or resizing it with learned potentials", "space_group": "P-31m", "cell": {"a": 5.033, "c": 4.992}, "sites": [["Th", "1a", 0, 0, 0], ["V", "2d", "1/3", "2/3", 0.5], ["O", "6k", 0.3679, 0, 0.2841]]}}, "notes_on_the_results": {"notes": ["The crystal's relaxation began in space group P-31m with 9 atoms in the primitive cell, and didn't keep that symmetry.", "Through its 6 O, Th shares corners with 12 V. Through its 6 O, V shares edges with 3 V, and corners with 6 Th.", "Learned potentials relaxed some other structures of this formula and put them higher, and DFT didn't calculate them, so one may still be lower.", "The magnetic order is undecided, since the lowest states are too close to rank with confidence.", "Occupations of the d shells' natural orbitals, out of 1 for each spin, with U = 1 eV on V: V, majority 0.97, 0.37, 0.29, 0.23 × 2 and minority 0.32, 0.28, 0.17 × 2, 0.11.", "The electrons with a U may settle in several states, and this is the lowest that a search found in this cell. The orbitals with a U have less symmetry than the starting structure, and the atoms were free to follow.", "The band gap is indirect, from the zone-boundary point k = (0, 1, 0.5) to a point near k = (0.24, 0.97, −0.41). Both edges of the gap belong to the majority spin. The least direct gap within one spin lies at the zone-boundary point k = (0, 1, 0.5). Here k is in the reciprocal axes of the conventional cell."]}, "run_times": {"relaxation_and_ground_state": ["The learned potential PET-OMat, first guess at the structure, which DFT may not use (9 atoms): 16 s on 4 vCPUs (AMD EPYC).", "Our DFT code, r²SCAN+U single point, 19 runs: from 9 s (9 atoms, 45 k-points, spin-polarised, light settings) to 40 s (18 atoms, 48 k-points, spin-polarised, light settings) on 4 vCPUs (Intel Xeon), summing to 6.6 min.", "Our DFT code, r²SCAN+U single point, 7 runs (spin-polarised): from 8 s (18 atoms, 48 k-points, light settings) to 26 s (18 atoms, 180 k-points) on 16 vCPUs, summing to 91 s.", "Our DFT code, r²SCAN+U search for the lowest filling of the orbitals, 3 runs (9 atoms, 3×3×3 k-mesh, spin-polarised, light settings): 10 s to 4.6 min each on 4 vCPUs (Intel Xeon), summing to 5.9 min.", "Our DFT code, r²SCAN+U relaxation, 4 runs (spin-polarised): from 16 s (9 atoms, 180 k-points, 3 steps) to 31 s (9 atoms, 6×6×6 k-mesh, 8 steps) on 16 vCPUs (Intel Xeon), summing to 96 s.", "Our DFT code, r²SCAN+U relaxation (9 atoms, 90 k-points, 11 steps): 25 s on 4 vCPUs (Intel Xeon).", "Our DFT code, r²SCAN+U single point with band energies, 3 runs (9 atoms, 360 k-points, spin-polarised): from 14 s (bands at 162 k-points) to 15 s (bands at 17 k-points) on 16 vCPUs (Intel Xeon), summing to 44 s.", "Our DFT code, r²SCAN+U single point with band energies (9 atoms, 60 k-points, bands at 18 k-points, spin-polarised): 15 s on 4 vCPUs (Intel Xeon).", "Our DFT code, r²SCAN+U+SOC single point with band energies (9 atoms, 60 k-points, bands at 18 k-points): 11 s on 16 vCPUs (Intel Xeon).", "Together these used 2.0 vCPU-hours."]}}